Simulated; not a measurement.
{"formula": "Zr6Pt7Al16", "space_group": "Fm-3m", "property": "orbital make-up of the electronic states", "method": {"name": "r²SCAN, with Löwdin's projections of the states", "program": "our DFT code", "known_error": "In our tests on 61 crystals, our DFT code and VASP agreed within 0.05 eV on a centre and 1 point on a share nine times in ten, but another choice of orbitals often changes a share by 10 to 60% of itself, and typically moves a centre by 0.1 eV, or by 0.3 for an early metal's d and 0.7 for a metal's p."}, "notes": ["Our DFT code projects the states on free atoms' orbitals, made orthogonal by Löwdin's method, and our own script averages over energy, so counts and shares are approximate.", "A shell's centre is the mean energy of the middle 80% of its filled states, over all its element's atoms, and its marks are the means around their 10% and 90% points. Its count includes its share of the bonds, so a formally empty shell has one too.", "Energies are from the Fermi level, and states are counted down to −12 eV, or −17 for Zr 4d and Al 3p. A shell may have gaps between its marks, so its centre is a mean and needn't be a level. Weight in a distant band can pull a mark far out, and the centre too.", "Densities of states are of both spins, and are converged to about 5%, except beside narrow peaks and in dips. Those at the Fermi level are averaged over about 0.1 eV, so beside a steep edge they take in its tail.", "The rest of the states lies in shells that aren't named, such as most elements' outer s, or in no orbital, as between the atoms. Most metals' empty p shells aren't projected on, so their neighbours' counts and shares take in part of that weight.", "These states are calculated without spin–orbit coupling, which would split Pt 5d."], "structure": {"cell": {"a": 12.353}, "sites": [["Zr", "24e", 0.3137, 0, 0], ["Pt", "4a", 0, 0, 0], ["Pt", "24d", 0, 0.25, 0.25], ["Al", "32f", 0.1202, 0.1202, 0.1202], ["Al", "32f", 0.3341, 0.3341, 0.3341]], "relaxed_in": "r²SCAN", "starting_structure": "a calculated one from the Materials Project"}, "values": {"filled_shells": {"Zr 4d": {"electrons_per_atom": 3.2, "centre_eV": -1.75, "lower_mark_eV": -5.5, "upper_mark_eV": -0.3}, "Pt 5d": {"electrons_per_atom": 9.0, "centre_eV": -4.73, "lower_mark_eV": -6.3, "upper_mark_eV": -2.7}, "Al 3p": {"electrons_per_atom": 2.3, "centre_eV": -4.14, "lower_mark_eV": -8.4, "upper_mark_eV": -0.9}}, "states_at_the_fermi_level_per_eV_per_atom": 0.33, "mean_states_per_eV_per_atom_in_ranges_from_the_fermi_level": {"−1.5 to 0 eV": 0.51, "−0.3 to 0 eV": 0.39, "0 to 0.3 eV": 0.25, "0 to 1.5 eV": 0.35}, "shares_at_the_fermi_level_percent": {"Zr 4d": 44, "Al 3p": 33, "Pt 5d": 9, "the rest": 14}, "states_at_the_fermi_level_per_eV_per_atom_of_its_element": {"Zr 4d": 0.71, "Pt 5d": 0.12, "Al 3p": 0.2}}, "ground_state": {"method": "r²SCAN", "program": "our DFT code", "energy_above_hull_meV_per_atom": 0, "magnetic_order": "none"}, "notes_on_the_results": {"notes": ["Within 1.5 eV of the Fermi level the density of states, per eV and atom and averaged over about 0.1 eV, is highest (0.85) at +1.40 eV. Within 1.5 eV of the Fermi level it is lowest (0.091) at +0.70 eV."]}, "run_times": {"this_property": ["Our DFT code, r²SCAN single point with density of states (29 atoms, 5×5×5 k-mesh, 9×9×9 k-mesh for the density of states): 23 s on 16 vCPUs (AMD EPYC)."]}}